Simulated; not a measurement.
{"formula": "Cu2MgSnSe4", "space_group": "I-42m", "property": "Seebeck coefficient against doping and temperature", "of": {"carriers": "holes"}, "method": {"name": "Boltzmann equation at a constant relaxation time, on HSE06's bands with spin–orbit coupling", "program": "The DFT code and BoltzTraP2 26.3.1", "known_error": "In our tests on 16 doped crystals with gaps under 1 eV in r²SCAN, it missed 66 measured coefficients by 20 μV/K in the median, and nine in ten by under 70. Our tests had bands that were fitted to HSE06's levels at fewer k-points."}, "notes": ["Each mass is that of one parabolic band with as many holes and the same conductivity or Seebeck coefficient. Those are of the holes alone, and count the undoped crystal's own among them.", "The values without an axis are for grains of all orientations side by side.", "While one sign of carrier conducts, the coefficient depends on how the relaxation time changes with energy, and not on its length. The second set of values has scattering in proportion to the density of states, which in doped crystals missed measurements by more, nearly always falling short, and sometimes had the wrong sign.", "Doping only moves the Fermi level in the static crystal's bands, which is crude at 10²¹ per cm³. Phonon drag and polarons are left out, and whether the crystal can be so doped or so heated isn't calculated.", "The remaining notes are on the crystal's structure and ground state.", "r²SCAN puts Cu's and Ag's filled d levels too high, so such a compound's gap is typically 0.6 to 1.1 eV too narrow, and can close."], "caution": "Some of these results are doubtful; see the notes after them.", "structure": {"cell": {"a": 5.799, "c": 11.425}, "sites": [["Cu", "4d", 0, 0.5, 0.25], ["Mg", "2a", 0, 0, 0], ["Sn", "2b", 0, 0, 0.5], ["Se", "8i", 0.2505, 0.2505, 0.1373]], "relaxed_in": "r²SCAN", "starting_structure": "a calculated one from the Open Quantum Materials Database"}, "values": {"net_doping_per_cm3": [1e+18, 1e+19, 1e+20, 1e+21], "seebeck_coefficient_microvolt_per_K": {"300 K": [510, 315, 144, 60], "600 K": [628, 431, 245, 110], "900 K": [615, 504, 313, 151]}, "seebeck_coefficient_with_scattering_by_density_of_states_microvolt_per_K": {"300 K": [449, 254, 87, 27], "600 K": [544, 350, 165, 52], "900 K": [-236, 389, 223, 77]}, "seebeck_coefficient_by_axis_microvolt_per_K": {"a": {"300 K": [512, 316, 145, 61], "600 K": [631, 434, 247, 113], "900 K": [624, 509, 318, 156]}, "c": {"300 K": [508, 313, 142, 57], "600 K": [622, 426, 239, 103], "900 K": [595, 494, 303, 139]}}, "conductivity_over_relaxation_time_1e18_per_ohm_m_s": {"300 K": [0.037, 0.37, 3.5, 30], "600 K": [0.034, 0.34, 3.3, 30], "900 K": [0.034, 0.31, 3.1, 29]}, "conductivity_over_relaxation_time_by_axis_1e18_per_ohm_m_s": {"a": {"300 K": [0.038, 0.38, 3.6, 32], "600 K": [0.035, 0.34, 3.4, 32], "900 K": [0.035, 0.33, 3.2, 31]}, "c": {"300 K": [0.037, 0.36, 3.4, 27], "600 K": [0.032, 0.32, 3.1, 27], "900 K": [0.031, 0.29, 2.8, 25]}}, "undoped_seebeck_coefficient_microvolt_per_K": {"600 K": -508, "900 K": -320}, "undoped_seebeck_coefficient_with_scattering_by_density_of_states_microvolt_per_K": {"600 K": -756, "900 K": -496}, "undoped_seebeck_coefficient_by_axis_microvolt_per_K": {"a": {"600 K": -494, "900 K": -308}, "c": {"600 K": -535, "900 K": -343}}, "undoped_conductivity_over_relaxation_time_1e18_per_ohm_m_s": {"600 K": 0.00059, "900 K": 0.021}, "undoped_conductivity_over_relaxation_time_by_axis_1e18_per_ohm_m_s": {"a": {"600 K": 0.00058, "900 K": 0.021}, "c": {"600 K": 0.00062, "900 K": 0.021}}, "undoped_carriers_of_each_sign_per_cm3": {"600 K": 2900000000000000.0, "900 K": 1.2e+17}, "fermi_level_below_the_valence_band_top_eV": {"300 K": [-0.09, -0.03, 0.06, 0.24], "600 K": [-0.24, -0.12, 0.01, 0.22], "900 K": [-0.42, -0.24, -0.05, 0.19]}, "conductivity_mass_in_electron_masses": {"300 K": [0.75, 0.76, 0.8, 0.94], "600 K": [0.84, 0.84, 0.86, 0.94], "900 K": [0.9, 0.9, 0.91, 0.98]}, "seebeck_mass_in_electron_masses": {"300 K": [1.1, 1.1, 1.2, 2.0], "600 K": [1.4, 1.4, 1.5, 2.0], "900 K": [1.7, 1.7, 1.8, 2.1]}, "highest_power_factor_over_relaxation_time_1e10_W_per_m_K2_s": {"300 K": 11, "600 K": 36, "900 K": 66}, "doping_at_that_power_factor_per_cm3": {"300 K": 1e+21, "600 K": 1e+21, "900 K": 1e+21}, "seebeck_coefficient_at_that_power_factor_microvolt_per_K": {"300 K": 60, "600 K": 110, "900 K": 151}, "with_a_coefficient_of_at_least_100_microvolt_per_K": {"highest_power_factor_over_relaxation_time_1e10_W_per_m_K2_s": {"300 K": 8.0}, "doping_at_that_power_factor_per_cm3": {"300 K": 2e+20}, "seebeck_coefficient_at_that_power_factor_microvolt_per_K": {"300 K": 100}}, "gap_of_these_bands_eV": 0.91}, "ground_state": {"method": "r²SCAN", "program": "dft", "energy_above_hull_meV_per_atom": 20, "magnetic_order": "none"}, "notes_on_the_results": {"notes": ["HSE06's levels were calculated at every k-point. A rough fit to them, from r²SCAN's bands, served only to choose the first of those k-points.", "The bands have a gap of 0.91 eV, against a gap of 0.19 eV in r²SCAN with spin–orbit coupling. HSE06 was made self-consistent on a thin k-mesh, which can widen a narrow gap by about 0.05 eV.", "Within 0.3 eV of their top, the valence bands have maxima at Γ (one valley, shared by 2 bands) and at Γ (one valley, 0.22 eV lower).", "The sums count the calculated bands' states within 1.2 eV of the band edges, with BoltzTraP2's limit on the Fermi function's argument (fd._FD_XMAX) set to 60. For the second set, our script finds the mean squared velocity at each energy in bins of 0.005 meV, on up to eight randomly shifted k-meshes.", "BoltzTraP2 interpolated the bands from 131 k-points that symmetry leaves distinct, and misses further points near the edges by about 3 meV. As a check, the sums were repeated with those further points in the interpolation, with other random shifts. That changes the given tables of Seebeck coefficients and conductivities by 1% or less, with a coefficient's size taken as at least 86 μV/K and at most 500.", "The undoped crystal's own electrons and holes change the coefficient by 10 μV/K or more up to 10¹⁸ per cm³ at 900 K, and the second set's often at heavier doping and lower temperature too. Those values hang on the gap, and on giving electrons and holes the same relaxation time.", "The undoped values hang on the gap, and the coefficient above all on the assumption that electrons and holes have the same relaxation time. At 600 K they hold only for a perfect crystal, since a real one's defects can outnumber so few carriers. At 300 K so few carriers cross the gap that they aren't given.", "The highest power factor is sought among the dopings of 10¹⁷ to 10²¹ per cm³ that give the coefficient the carriers' own sign, and leave the Fermi level within 0.5 eV of the gap. At 300, 600 and 900 K it is still rising at one of those limits. At 300 K its coefficient is under 100 μV/K in size, so the carriers' own conduction of heat would leave a poor thermoelectric."]}, "run_times": {"this_property": ["r²SCAN+SOC single point with band energies, 4 runs (8 atoms, 5×5×5 k-mesh): from 13 s (bands at 27 k-points) to 34 s (bands at 59 k-points) on 16 vCPUs (Intel Xeon), summing to 1.7 min.", "r²SCAN+SOC single point with band energies, 2 runs (8 atoms, 5×5×5 k-mesh): 72 s (bands at 5 k-points) and 75 s (bands at 4 k-points) on 4 vCPUs (Intel Xeon).", "Gaussian-process model of a hybrid's correction to the bands, 4 runs: 1 to 2 s each on 4 vCPUs (AMD EPYC), summing to 6 s.", "HSE06+SOC single point with band energies, 3 runs (8 atoms, 16 k-points, light settings): from 2.0 min (bands at 14 k-points) to 3.5 min (bands at 18 k-points) on 16 vCPUs (Intel Xeon), summing to 8.6 min.", "HSE06+SOC single point with band energies (8 atoms, 16 k-points, bands at 173 k-points, light settings): 20 min on 16 vCPUs (Intel Xeon).", "BoltzTraP2, band interpolation and Boltzmann transport, 2 runs (8 atoms, 10 bands): 27 s (163 irreducible k-points) and 34 s (131 irreducible k-points) on 4 vCPUs (AMD EPYC).", "BoltzTraP2, band interpolation and search for valleys (8 atoms, 10 bands, 131 irreducible k-points): 14 s on 4 vCPUs (AMD EPYC).", "Together these used 8.3 vCPU-hours."]}}